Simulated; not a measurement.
{"formula": "Cu3Te2Se", "space_group": "Imm2", "property": "electric field gradients and quadrupole couplings", "method": {"name": "r²SCAN", "program": "dft", "known_error": "In our tests on 74 crystals, 83 quadrupole couplings of various elements lay typically 10% from the measured ones, and within 25% four times in five, though small ones can be far off."}, "notes": ["The gradients are for atoms at rest. Vzz is the tensor's principal value of largest size. A coupling is the size of eQVzz/h, for the isotope's tabulated quadrupole moment Q (Stone, IAEA, INDC(NDS)-0833, 2021). A site's number counts its element's sites in the structure's order.", "Spin–orbit coupling is left out, which can move the gradients at and beside Te. In our tests it moved some heavy elements' by next to nothing, and Bi's in Bi₂Se₃ by over half."], "caution": "Some of these results are doubtful; see the notes after them.", "values": {"sites": {"Cu1": {"Vzz_1e21_V_per_m2": 2.51, "asymmetry": 0.7, "Vzz_axis": "along b", "isotope": "63Cu", "quadrupole_coupling_size_MHz": 13.4, "highest_NQR_line_MHz": 7.2}, "Cu2": {"Vzz_1e21_V_per_m2": -2.07, "asymmetry": 0.48, "Vzz_axis": "towards a neighbouring Se", "isotope": "63Cu", "quadrupole_coupling_size_MHz": 11.0, "highest_NQR_line_MHz": 5.72}, "Te": {"Vzz_1e21_V_per_m2": 8.34, "asymmetry": 0.85}, "Se": {"Vzz_1e21_V_per_m2": -2.01, "asymmetry": 0.11}}}, "structure": {"cell": {"a": 3.927, "b": 11.968, "c": 5.914}, "sites": [["Cu", "2a", 0, 0, 0], ["Cu", "4d", 0, 0.343, 0.0422], ["Te", "4d", 0, 0.1641, 0.2723], ["Se", "2b", 0, 0.5, 0.2804]], "relaxed_in": "r²SCAN", "starting_structure": "a calculated one from the Alexandria database"}, "ground_state": {"method": "r²SCAN", "program": "dft", "energy_above_hull_meV_per_atom": 28, "magnetic_order": "none"}, "notes_on_the_results": {"notes": ["By Löwdin's projections, Cu1's d orbitals hold 9.68 electrons, and dxy + dx²−y² − (dxz + dyz)/2 − dz² is 0.00, with z along the axis of Vzz; Cu2's d orbitals hold 9.69 electrons, and dxy + dx²−y² − (dxz + dyz)/2 − dz² is 0.00, with z along the axis of Vzz. These counts move charge from anions to cations, so they compare only between sites with like neighbours, and to about 0.03 electron. A positive imbalance makes Vzz more positive, but uneven p orbitals, which aren't counted, often outweigh it.", "At Te and Se, a coarser mesh of k-points may change the gradient by up to a quarter, or by 0.04 × 10²¹ V/m² where it is small.", "Where the asymmetry is near 1, Vzz's sign and axis say little.", "The remaining notes are on the crystal's structure and ground state.", "Another structure of this formula, one built by analogy with a form of Cu₃Te₂S, in space group Cmcm, lies 22 meV per atom below the crystal."]}, "run_times": {"this_property": ["r²SCAN single point with electric field gradients, 2 runs (6 atoms): 18 s (1,536 k-points) and 27 s (3,000 k-points) on 16 vCPUs (AMD EPYC).", "r²SCAN single point (6 atoms, 648 k-points): 41 s on 4 vCPUs (AMD EPYC).", "Together these used 15 vCPU-minutes."]}}